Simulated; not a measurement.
{"material": "amorphous P₀.₉Pr₀.₁O₂.₄ on GaN", "family": "amorphous insulators on GaN and silicon carbide", "design": {"channel": "GaN", "host": "P", "guest": "Pr", "share": 0.1, "nitrogen": 0}, "what": "one periodic stack of amorphous P₀.₉Pr₀.₁O₂.₄ and GaN(0001), with two interfaces", "formula": "Ga120Pr3H18N120O86P29", "method": "Quenched from the melt with the learned potential PET-MAD, and partly relaxed in r²SCAN (our DFT code) with the channel's inner planes held. The barriers use this stack's line-up, HSE06 edges for the channel, and dielectric-dependent PBE0 edges for the vibrating glass. The channel is two mirrored halves, whose backs are capped with hydrogen and face each other across a gap.", "check_against_measurements": {"summary": "Barriers for holes were compared with 18 photoemission values from three groups, mostly of simple oxides on GaN. A change of insulator within one group's values was 0.63 eV off, against 1.03 eV for predicting no change, but among the metal oxides alone it was hardly better than predicting no change. Barriers for electrons failed the same check (1.6 eV off, no better than no change), and oxynitrides, the interface's own dipole and the other properties are unchecked.", "properties": {"barrier for holes": {"bar": "missed, with an error in a change of 0.63 eV, where 0.5 was allowed and predicting no change gives 1.03", "least_change_taken_as_resolved": "0.65 eV"}}, "failed": {"barrier for electrons": "an error in a change of 1.63 eV, against a bar of 0.50 and 1.60 for predicting no change"}}, "known_limit": "Against 12 measured cases on GaN and SiC, ten of this method's conduction edges were within about 0.8 eV, as often high as low. MgO's was about 3 eV too low, and that of an oxide of Al and Ti 1.5 eV too high. So a change in the barrier for electrons between insulators was no better than predicting none. Where our DFT code holds a lanthanide's 4f shell in the core, it uses pslibrary's PAW files with an added f projector. That projector was set by agreement with VASP, so a repeat in VASP isn't wholly independent.", "caveats": ["The learned potential treated Pr as La. DFT has Pr with its 4f shell in the core, so the edges leave out any 4f levels.", "By our own rule, a cell is partly crystallised if its cations' strongest Bragg peak is over half a perfect crystal's. Glassy ones have 0.15 to 0.4 of it, and some lie between.", "The hybrid's gaps of these glasses can miss those of real films by about 2 eV either way. Silica's is 9.9 eV against a measured 8.9 (Afanas'ev and Stesmans, 2000), and MgO's barriers on GaN are 2.3 eV for holes and 0.1 for electrons, against a measured 1.2 and 2.8 (Supardan and colleagues, 2019)."], "quench_ps": 13.8, "partly_crystallised": false, "strongest_bragg_peak_of_the_cations": 0.228, "barriers_ev": {"electrons": 3.666, "holes": 2.635}, "r2scan_gap_at_one_k_point_ev": 1.462, "largest_force_left_ev_angstrom": 0.08, "structure_from_learned_potential": {"lattice_angstrom": [[9.567, 5.524, 0.0], [-9.567, 5.524, 0.0], [0.0, 0.0, 50.978]], "sites_fractional": [["Ga", 0.9987, 0.4992, 0.5499], ["Ga", 0.1656, 0.8324, 0.55], ["Ga", 0.9991, 0.9923, 0.5494], ["Ga", 0.1681, 0.3326, 0.551], ["Ga", 0.3406, 0.673, 0.5518], ["Ga", 0.3331, 0.1676, 0.5509], ["Ga", 0.4975, 0.4971, 0.5503], ["Ga", 0.6691, 0.8327, 0.5498], ["Ga", 0.496, 0.9978, 0.55], ["Ga", 0.6684, 0.337, 0.5488], ["Ga", 0.8342, 0.6639, 0.5467], ["Ga", 0.827, 0.1571, 0.5522], ["N", 0.1695, 0.6658, 0.5389], ["N", 0.3299, 0.001, 0.5377], ["N", 0.164, 0.1638, 0.5382], ["N", 0.3324, 0.5027, 0.5382], ["N", 0.5051, 0.8362, 0.5372], ["N", 0.4994, 0.3322, 0.5373], ["N", 0.6646, 0.6632, 0.5382], ["N", 0.8359, 0.9991, 0.5375], ["N", 0.6656, 0.1664, 0.5389], ["N", 0.8354, 0.4989, 0.5354], ["N", 0.0001, 0.8296, 0.5356], ["N", 0.9967, 0.3277, 0.5401], ["Ga", 0.1676, 0.6667, 0.5], ["Ga", 0.3327, 0.0006, 0.4995], ["Ga", 0.1665, 0.1662, 0.4997], ["Ga", 0.3331, 0.5009, 0.4999], ["Ga", 0.5004, 0.8335, 0.4994], ["Ga", 0.4996, 0.333, 0.4993], ["Ga", 0.6657, 0.6661, 0.4993], ["Ga", 0.8339, 0.0002, 0.4994], ["Ga", 0.6667, 0.1664, 0.4999], ["Ga", 0.8338, 0.4997, 0.4982], ["Ga", 0.0007, 0.8334, 0.4983], ["Ga", 0.9995, 0.3319, 0.5003], ["N", 0.0, 0.5, 0.4869], ["N", 0.1667, 0.8333, 0.4869], ["N", 0.0, 0.0, 0.4869], ["N", 0.1667, 0.3333, 0.4869], ["N", 0.3333, 0.6667, 0.4869], ["N", 0.3333, 0.1667, 0.4869], ["N", 0.5, 0.5, 0.4869], ["N", 0.6667, 0.8333, 0.4869], ["N", 0.5, 0.0, 0.4869], ["N", 0.6667, 0.3333, 0.4869], ["N", 0.8333, 0.6667, 0.4869], ["N", 0.8333, 0.1667, 0.4869], ["Ga", 0.0, 0.5, 0.4485], ["Ga", 0.1667, 0.8333, 0.4485], ["Ga", 0.0, 0.0, 0.4485], ["Ga", 0.1667, 0.3333, 0.4485], ["Ga", 0.3333, 0.6667, 0.4485], ["Ga", 0.3333, 0.1667, 0.4485], ["Ga", 0.5, 0.5, 0.4485], ["Ga", 0.6667, 0.8333, 0.4485], ["Ga", 0.5, 0.0, 0.4485], ["Ga", 0.6667, 0.3333, 0.4485], ["Ga", 0.8333, 0.6667, 0.4485], ["Ga", 0.8333, 0.1667, 0.4485], ["N", 0.1667, 0.6667, 0.4359], ["N", 0.3333, 1.0, 0.4359], ["N", 0.1667, 0.1667, 0.4359], ["N", 0.3333, 0.5, 0.4359], ["N", 0.5, 0.8333, 0.4359], ["N", 0.5, 0.3333, 0.4359], ["N", 0.6667, 0.6667, 0.4359], ["N", 0.8333, 1.0, 0.4359], ["N", 0.6667, 0.1667, 0.4359], ["N", 0.8333, 0.5, 0.4359], ["N", 0.0, 0.8333, 0.4359], ["N", 1.0, 0.3333, 0.4359], ["Ga", 0.1667, 0.6667, 0.3975], ["Ga", 0.3333, 1.0, 0.3975], ["Ga", 0.1667, 0.1667, 0.3975], ["Ga", 0.3333, 0.5, 0.3975], ["Ga", 0.5, 0.8333, 0.3975], ["Ga", 0.5, 0.3333, 0.3975], ["Ga", 0.6667, 0.6667, 0.3975], ["Ga", 0.8333, 1.0, 0.3975], ["Ga", 0.6667, 0.1667, 0.3975], ["Ga", 0.8333, 0.5, 0.3975], ["Ga", 0.0, 0.8333, 0.3975], ["Ga", 1.0, 0.3333, 0.3975], ["N", 0.0, 0.5, 0.385], ["N", 0.1667, 0.8333, 0.385], ["N", 0.0, 0.0, 0.385], ["N", 0.1667, 0.3333, 0.385], ["N", 0.3333, 0.6667, 0.385], ["N", 0.3333, 0.1667, 0.385], ["N", 0.5, 0.5, 0.385], ["N", 0.6667, 0.8333, 0.385], ["N", 0.5, 0.0, 0.385], ["N", 0.6667, 0.3333, 0.385], ["N", 0.8333, 0.6667, 0.385], ["N", 0.8333, 0.1667, 0.385], ["Ga", 0.0, 0.5, 0.3466], ["Ga", 0.1667, 0.8333, 0.3466], ["Ga", 0.0, 0.0, 0.3466], ["Ga", 0.1667, 0.3333, 0.3466], ["Ga", 0.3333, 0.6667, 0.3466], ["Ga", 0.3333, 0.1667, 0.3466], ["Ga", 0.5, 0.5, 0.3466], ["Ga", 0.6667, 0.8333, 0.3466], ["Ga", 0.5, 0.0, 0.3466], ["Ga", 0.6667, 0.3333, 0.3466], ["Ga", 0.8333, 0.6667, 0.3466], ["Ga", 0.8333, 0.1667, 0.3466], ["N", 0.1667, 0.6667, 0.334], ["N", 0.3333, 1.0, 0.334], ["N", 0.1667, 0.1667, 0.334], ["N", 0.3333, 0.5, 0.334], ["N", 0.5, 0.8333, 0.334], ["N", 0.5, 0.3333, 0.334], ["N", 0.6667, 0.6667, 0.334], ["N", 0.8333, 1.0, 0.334], ["N", 0.6667, 0.1667, 0.334], ["N", 0.8333, 0.5, 0.334], ["N", 0.0, 0.8333, 0.334], ["N", 1.0, 0.3333, 0.334], ["H", 0.3333, 1.0, 0.314], ["H", 0.1667, 0.1667, 0.314], ["H", 0.3333, 0.5, 0.314], ["H", 0.5, 0.8333, 0.314], ["H", 0.6667, 0.6667, 0.314], ["H", 0.6667, 0.1667, 0.314], ["H", 0.8333, 0.5, 0.314], ["H", 0.0, 0.8333, 0.314], ["H", 1.0, 0.3333, 0.314], ["Ga", 0.9938, 0.4976, 0.9995], ["Ga", 0.1682, 0.8337, 0.9993], ["Ga", 0.9909, 0.9965, 0.9979], ["Ga", 0.1641, 0.33, 0.0016], ["Ga", 0.3301, 0.6623, 0.0008], ["Ga", 0.3326, 0.1606, 0.9993], ["Ga", 0.4982, 0.4974, 0.0007], ["Ga", 0.6658, 0.8327, 0.0009], ["Ga", 0.4992, 0.9983, 0.0008], ["Ga", 0.6684, 0.3335, 0.0], ["Ga", 0.8315, 0.6596, 0.9992], ["Ga", 0.8301, 0.1637, 0.001], ["N", 0.164, 0.6645, 0.0118], ["N", 0.3324, 0.9974, 0.0138], ["N", 0.1633, 0.1604, 0.011], ["N", 0.3316, 0.4971, 0.014], ["N", 0.4965, 0.8294, 0.0125], ["N", 0.4973, 0.3299, 0.0118], ["N", 0.6655, 0.6645, 0.0119], ["N", 0.8316, 0.9981, 0.0141], ["N", 0.6642, 0.1649, 0.0129], ["N", 0.8315, 0.4978, 0.0144], ["N", 0.9984, 0.8326, 0.0105], ["N", 0.9981, 0.3319, 0.0123], ["Ga", 0.1659, 0.6665, 0.0504], ["Ga", 0.3331, 0.9996, 0.0512], ["Ga", 0.166, 0.1648, 0.0502], ["Ga", 0.3335, 0.4999, 0.0515], ["Ga", 0.4997, 0.833, 0.0509], ["Ga", 0.4998, 0.3325, 0.0504], ["Ga", 0.6671, 0.6664, 0.0505], ["Ga", 0.8338, 0.9999, 0.0513], ["Ga", 0.6664, 0.1668, 0.0509], ["Ga", 0.8332, 0.4999, 0.0514], ["Ga", 0.9998, 0.8334, 0.0497], ["Ga", 0.9995, 0.3336, 0.0508], ["N", 0.0, 0.5, 0.0635], ["N", 0.1667, 0.8333, 0.0635], ["N", 0.0, 0.0, 0.0635], ["N", 0.1667, 0.3333, 0.0635], ["N", 0.3333, 0.6667, 0.0635], ["N", 0.3333, 0.1667, 0.0635], ["N", 0.5, 0.5, 0.0635], ["N", 0.6667, 0.8333, 0.0635], ["N", 0.5, 0.0, 0.0635], ["N", 0.6667, 0.3333, 0.0635], ["N", 0.8333, 0.6667, 0.0635], ["N", 0.8333, 0.1667, 0.0635], ["Ga", 0.0, 0.5, 0.1019], ["Ga", 0.1667, 0.8333, 0.1019], ["Ga", 0.0, 0.0, 0.1019], ["Ga", 0.1667, 0.3333, 0.1019], ["Ga", 0.3333, 0.6667, 0.1019], ["Ga", 0.3333, 0.1667, 0.1019], ["Ga", 0.5, 0.5, 0.1019], ["Ga", 0.6667, 0.8333, 0.1019], ["Ga", 0.5, 0.0, 0.1019], ["Ga", 0.6667, 0.3333, 0.1019], ["Ga", 0.8333, 0.6667, 0.1019], ["Ga", 0.8333, 0.1667, 0.1019], ["N", 0.1667, 0.6667, 0.1145], ["N", 0.3333, 1.0, 0.1145], ["N", 0.1667, 0.1667, 0.1145], ["N", 0.3333, 0.5, 0.1145], ["N", 0.5, 0.8333, 0.1145], ["N", 0.5, 0.3333, 0.1145], ["N", 0.6667, 0.6667, 0.1145], ["N", 0.8333, 1.0, 0.1145], ["N", 0.6667, 0.1667, 0.1145], ["N", 0.8333, 0.5, 0.1145], ["N", 0.0, 0.8333, 0.1145], ["N", 1.0, 0.3333, 0.1145], ["Ga", 0.1667, 0.6667, 0.1528], ["Ga", 0.3333, 1.0, 0.1528], ["Ga", 0.1667, 0.1667, 0.1528], ["Ga", 0.3333, 0.5, 0.1528], ["Ga", 0.5, 0.8333, 0.1528], ["Ga", 0.5, 0.3333, 0.1528], ["Ga", 0.6667, 0.6667, 0.1528], ["Ga", 0.8333, 1.0, 0.1528], ["Ga", 0.6667, 0.1667, 0.1528], ["Ga", 0.8333, 0.5, 0.1528], ["Ga", 0.0, 0.8333, 0.1528], ["Ga", 1.0, 0.3333, 0.1528], ["N", 0.0, 0.5, 0.1654], ["N", 0.1667, 0.8333, 0.1654], ["N", 0.0, 0.0, 0.1654], ["N", 0.1667, 0.3333, 0.1654], ["N", 0.3333, 0.6667, 0.1654], ["N", 0.3333, 0.1667, 0.1654], ["N", 0.5, 0.5, 0.1654], ["N", 0.6667, 0.8333, 0.1654], ["N", 0.5, 0.0, 0.1654], ["N", 0.6667, 0.3333, 0.1654], ["N", 0.8333, 0.6667, 0.1654], ["N", 0.8333, 0.1667, 0.1654], ["Ga", 0.0, 0.5, 0.2038], ["Ga", 0.1667, 0.8333, 0.2038], ["Ga", 0.0, 0.0, 0.2038], ["Ga", 0.1667, 0.3333, 0.2038], ["Ga", 0.3333, 0.6667, 0.2038], ["Ga", 0.3333, 0.1667, 0.2038], ["Ga", 0.5, 0.5, 0.2038], ["Ga", 0.6667, 0.8333, 0.2038], ["Ga", 0.5, 0.0, 0.2038], ["Ga", 0.6667, 0.3333, 0.2038], ["Ga", 0.8333, 0.6667, 0.2038], ["Ga", 0.8333, 0.1667, 0.2038], ["N", 0.1667, 0.6667, 0.2163], ["N", 0.3333, 1.0, 0.2163], ["N", 0.1667, 0.1667, 0.2163], ["N", 0.3333, 0.5, 0.2163], ["N", 0.5, 0.8333, 0.2163], ["N", 0.5, 0.3333, 0.2163], ["N", 0.6667, 0.6667, 0.2163], ["N", 0.8333, 1.0, 0.2163], ["N", 0.6667, 0.1667, 0.2163], ["N", 0.8333, 0.5, 0.2163], ["N", 0.0, 0.8333, 0.2163], ["N", 1.0, 0.3333, 0.2163], ["H", 0.3333, 1.0, 0.2364], ["H", 0.1667, 0.1667, 0.2364], ["H", 0.3333, 0.5, 0.2364], ["H", 0.5, 0.8333, 0.2364], ["H", 0.6667, 0.6667, 0.2364], ["H", 0.6667, 0.1667, 0.2364], ["H", 0.8333, 0.5, 0.2364], ["H", 0.0, 0.8333, 0.2364], ["H", 1.0, 0.3333, 0.2364], ["O", 0.6349, 0.3033, 0.8419], ["P", 0.3823, 0.5881, 0.9039], ["O", 0.9818, 0.9455, 0.7145], ["O", 0.1093, 0.8165, 0.7297], ["O", 0.4672, 0.4708, 0.586], ["O", 0.4702, 0.5411, 0.8865], ["O", 0.1114, 0.6066, 0.8523], ["O", 0.3416, 0.1266, 0.9637], ["O", 0.6801, 0.8656, 0.9654], ["O", 0.433, 0.5553, 0.805], ["O", 0.6435, 0.5723, 0.7546], ["O", 0.6282, 0.4282, 0.7103], ["Pr", 0.8744, 0.4858, 0.8273], ["P", 0.8267, 0.4906, 0.9525], ["O", 0.8205, 0.6203, 0.9644], ["O", 0.3464, 0.6306, 0.843], ["O", 0.3621, 0.9937, 0.924], ["O", 0.8233, 0.4864, 0.9238], ["P", 0.5548, 0.2822, 0.7847], ["P", 0.4403, 0.3505, 0.6512], ["O", 0.1878, 0.1034, 0.6856], ["P", 0.8002, 0.6326, 0.7668], ["O", 0.6946, 0.315, 0.7933], ["Pr", 0.8098, 0.6281, 0.6633], ["O", 0.9439, 0.9984, 0.9623], ["O", 0.8067, 0.5079, 0.751], ["P", 0.4482, 0.3978, 0.8739], ["P", 0.2891, 0.9995, 0.7863], ["P", 0.9958, 0.8159, 0.5973], ["O", 0.2026, 0.3345, 0.5867], ["O", 0.7407, 0.801, 0.662], ["O", 0.8268, 0.5061, 0.6251], ["P", 0.2629, 0.2559, 0.6985], ["O", 0.954, 0.3179, 0.6507], ["O", 0.3191, 0.823, 0.6252], ["O", 0.8066, 0.6205, 0.7956], ["O", 0.4481, 0.223, 0.6512], ["O", 0.3244, 0.6216, 0.9645], ["O", 0.7763, 0.0969, 0.5873], ["P", 0.3372, 0.3387, 0.5966], ["O", 0.1052, 0.6461, 0.7963], ["O", 0.4944, 0.3701, 0.798], ["O", 0.1221, 0.4833, 0.6874], ["O", 0.8075, 0.0784, 0.7829], ["P", 0.8342, 0.4999, 0.5966], ["O", 0.1884, 0.0416, 0.7804], ["O", 0.7411, 0.0551, 0.8318], ["O", 0.3845, 0.7187, 0.5866], ["O", 0.1321, 0.2732, 0.7033], ["O", 0.9172, 0.2919, 0.816], ["P", 0.3999, 0.4028, 0.8171], ["P", 0.249, 0.668, 0.8653], ["O", 0.1935, 0.3551, 0.9653], ["P", 0.6742, 0.3285, 0.8709], ["O", 0.581, 0.3978, 0.8829], ["O", 0.5739, 0.912, 0.6156], ["P", 0.4338, 0.6824, 0.8186], ["P", 0.0348, 0.9782, 0.6845], ["O", 0.2125, 0.8629, 0.9638], ["O", 0.1243, 0.8175, 0.5855], ["O", 0.2675, 0.9028, 0.8126], ["O", 0.478, 0.9958, 0.9646], ["P", 0.4146, 0.8495, 0.6037], ["O", 0.9223, 0.2971, 0.7025], ["P", 0.7053, 0.9022, 0.8448], ["P", 0.0814, 0.3805, 0.7117], ["O", 0.6963, 0.3952, 0.5834], ["P", 0.2422, 0.7714, 0.7947], ["P", 0.9723, 0.8001, 0.7248], ["O", 0.8619, 0.6584, 0.5841], ["P", 0.8083, 0.9991, 0.9537], ["O", 0.565, 0.4942, 0.6509], ["O", 0.6266, 0.8949, 0.8686], ["O", 0.9788, 0.932, 0.5842], ["O", 0.8184, 0.9853, 0.6268], ["O", 0.4598, 0.4917, 0.9644], ["O", 0.3392, 0.3534, 0.6747], ["O", 0.2516, 0.562, 0.8867], ["O", 0.3363, 0.3451, 0.6267], ["O", 0.4482, 0.1206, 0.7883], ["O", 0.0305, 0.8541, 0.6733], ["P", 0.3242, 0.4878, 0.9568], ["O", 0.7019, 0.8418, 0.5855], ["O", 0.4866, 0.4537, 0.8431], ["O", 0.4684, 0.7313, 0.9132], ["O", 0.8525, 0.6843, 0.7106], ["O", 0.31, 0.2781, 0.8767], ["O", 0.3694, 0.7425, 0.7985], ["O", 0.3356, 0.8144, 0.8731], ["O", 0.4419, 0.9698, 0.5841], ["O", 0.8252, 0.4477, 0.8708], ["O", 0.8148, 0.1323, 0.9656], ["P", 0.8285, 0.1447, 0.8083], ["O", 0.338, 0.2068, 0.5865], ["O", 0.8983, 0.7789, 0.7558], ["O", 0.5839, 0.7977, 0.8218], ["O", 0.5512, 0.3103, 0.7548], ["O", 0.8214, 0.8774, 0.8412], ["O", 0.2918, 0.8738, 0.7698], ["O", 0.9631, 0.4981, 0.9645], ["O", 0.9674, 0.7967, 0.6253], ["O", 0.6375, 0.2011, 0.887], ["O", 0.3135, 0.4744, 0.9254], ["P", 0.7199, 0.9614, 0.6035], ["O", 0.712, 0.0196, 0.6694], ["Pr", 0.5646, 0.987, 0.9094], ["P", 0.7863, 0.9526, 0.6593], ["P", 0.6524, 0.4501, 0.738], ["O", 0.7788, 0.0002, 0.9247], ["O", 0.698, 0.3556, 0.9649], ["O", 0.9579, 0.4902, 0.5853], ["O", 0.2534, 0.2997, 0.8174], ["P", 0.344, 0.9954, 0.9533], ["O", 0.8936, 0.4812, 0.6774], ["P", 0.9589, 0.3919, 0.6747], ["O", 0.951, 0.0368, 0.67], ["O", 0.1205, 0.4326, 0.7384], ["O", 0.3437, 0.2682, 0.7218]]}, "structure_after_r2scan": {"lattice_angstrom": [[9.567, 5.524, 0.0], [-9.567, 5.524, 0.0], [0.0, 0.0, 50.978]], "sites_fractional": [["Ga", 0.9995, 0.5004, 0.5503], ["Ga", 0.1665, 0.8343, 0.5502], ["Ga", 0.9999, 0.9943, 0.5493], ["Ga", 0.1696, 0.3342, 0.5516], ["Ga", 0.3413, 0.6738, 0.552], ["Ga", 0.3345, 0.1696, 0.5512], ["Ga", 0.4988, 0.4991, 0.5502], ["Ga", 0.6699, 0.8344, 0.5502], ["Ga", 0.4959, 0.9985, 0.5503], ["Ga", 0.6693, 0.3389, 0.5495], ["Ga", 0.8352, 0.6654, 0.5469], ["Ga", 0.8268, 0.1583, 0.5521], ["N", 0.17, 0.6673, 0.5391], ["N", 0.3306, 0.0028, 0.5378], ["N", 0.1654, 0.1655, 0.5384], ["N", 0.3332, 0.5038, 0.5382], ["N", 0.5059, 0.8374, 0.5373], ["N", 0.501, 0.3339, 0.5374], ["N", 0.6662, 0.6655, 0.5383], ["N", 0.8363, 0.0004, 0.5376], ["N", 0.6654, 0.1679, 0.539], ["N", 0.8362, 0.5003, 0.5357], ["N", 0.0007, 0.8309, 0.5357], ["N", 0.9978, 0.3291, 0.5404], ["Ga", 0.1676, 0.667, 0.5001], ["Ga", 0.3328, 0.0009, 0.4996], ["Ga", 0.1668, 0.1666, 0.4999], ["Ga", 0.333, 0.501, 0.4999], ["Ga", 0.5006, 0.8337, 0.4995], ["Ga", 0.4999, 0.3331, 0.4994], ["Ga", 0.6659, 0.6665, 0.4994], ["Ga", 0.8339, 0.0003, 0.4995], ["Ga", 0.6664, 0.1666, 0.5], ["Ga", 0.8338, 0.4997, 0.4984], ["Ga", 0.0007, 0.8335, 0.4984], ["Ga", 0.9997, 0.3321, 0.5005], ["N", 0.0, 0.5, 0.4869], ["N", 0.1667, 0.8333, 0.4869], ["N", 0.0, 0.0, 0.4869], ["N", 0.1667, 0.3333, 0.4869], ["N", 0.3333, 0.6667, 0.4869], ["N", 0.3333, 0.1667, 0.4869], ["N", 0.5, 0.5, 0.4869], ["N", 0.6667, 0.8333, 0.4869], ["N", 0.5, 0.0, 0.4869], ["N", 0.6667, 0.3333, 0.4869], ["N", 0.8333, 0.6667, 0.4869], ["N", 0.8333, 0.1667, 0.4869], ["Ga", 0.0, 0.5, 0.4485], ["Ga", 0.1667, 0.8333, 0.4485], ["Ga", 0.0, 0.0, 0.4485], ["Ga", 0.1667, 0.3333, 0.4485], ["Ga", 0.3333, 0.6667, 0.4485], ["Ga", 0.3333, 0.1667, 0.4485], ["Ga", 0.5, 0.5, 0.4485], ["Ga", 0.6667, 0.8333, 0.4485], ["Ga", 0.5, 0.0, 0.4485], ["Ga", 0.6667, 0.3333, 0.4485], ["Ga", 0.8333, 0.6667, 0.4485], ["Ga", 0.8333, 0.1667, 0.4485], ["N", 0.1667, 0.6667, 0.4359], ["N", 0.3333, 1.0, 0.4359], ["N", 0.1667, 0.1667, 0.4359], ["N", 0.3333, 0.5, 0.4359], ["N", 0.5, 0.8333, 0.4359], ["N", 0.5, 0.3333, 0.4359], ["N", 0.6667, 0.6667, 0.4359], ["N", 0.8333, 1.0, 0.4359], ["N", 0.6667, 0.1667, 0.4359], ["N", 0.8333, 0.5, 0.4359], ["N", 0.0, 0.8333, 0.4359], ["N", 1.0, 0.3333, 0.4359], ["Ga", 0.1667, 0.6667, 0.3975], ["Ga", 0.3333, 1.0, 0.3975], ["Ga", 0.1667, 0.1667, 0.3975], ["Ga", 0.3333, 0.5, 0.3975], ["Ga", 0.5, 0.8333, 0.3975], ["Ga", 0.5, 0.3333, 0.3975], ["Ga", 0.6667, 0.6667, 0.3975], ["Ga", 0.8333, 1.0, 0.3975], ["Ga", 0.6667, 0.1667, 0.3975], ["Ga", 0.8333, 0.5, 0.3975], ["Ga", 0.0, 0.8333, 0.3975], ["Ga", 1.0, 0.3333, 0.3975], ["N", 0.0, 0.5, 0.385], ["N", 0.1667, 0.8333, 0.385], ["N", 0.0, 0.0, 0.385], ["N", 0.1667, 0.3333, 0.385], ["N", 0.3333, 0.6667, 0.385], ["N", 0.3333, 0.1667, 0.385], ["N", 0.5, 0.5, 0.385], ["N", 0.6667, 0.8333, 0.385], ["N", 0.5, 0.0, 0.385], ["N", 0.6667, 0.3333, 0.385], ["N", 0.8333, 0.6667, 0.385], ["N", 0.8333, 0.1667, 0.385], ["Ga", 0.0, 0.5, 0.3466], ["Ga", 0.1667, 0.8333, 0.3466], ["Ga", 0.0, 0.0, 0.3466], ["Ga", 0.1667, 0.3333, 0.3466], ["Ga", 0.3333, 0.6667, 0.3466], ["Ga", 0.3333, 0.1667, 0.3466], ["Ga", 0.5, 0.5, 0.3466], ["Ga", 0.6667, 0.8333, 0.3466], ["Ga", 0.5, 0.0, 0.3466], ["Ga", 0.6667, 0.3333, 0.3466], ["Ga", 0.8333, 0.6667, 0.3466], ["Ga", 0.8333, 0.1667, 0.3466], ["N", 0.1667, 0.6667, 0.334], ["N", 0.3333, 1.0, 0.334], ["N", 0.1667, 0.1667, 0.334], ["N", 0.3333, 0.5, 0.334], ["N", 0.5, 0.8333, 0.334], ["N", 0.5, 0.3333, 0.334], ["N", 0.6667, 0.6667, 0.334], ["N", 0.8333, 1.0, 0.334], ["N", 0.6667, 0.1667, 0.334], ["N", 0.8333, 0.5, 0.334], ["N", 0.0, 0.8333, 0.334], ["N", 1.0, 0.3333, 0.334], ["H", 0.3333, 1.0, 0.314], ["H", 0.1667, 0.1667, 0.314], ["H", 0.3333, 0.5, 0.314], ["H", 0.5, 0.8333, 0.314], ["H", 0.6667, 0.6667, 0.314], ["H", 0.6667, 0.1667, 0.314], ["H", 0.8333, 0.5, 0.314], ["H", 0.0, 0.8333, 0.314], ["H", 1.0, 0.3333, 0.314], ["Ga", 0.9949, 0.4998, 0.9995], ["Ga", 0.1704, 0.8362, 0.9988], ["Ga", 0.992, 0.9988, 0.9976], ["Ga", 0.1662, 0.333, 0.0007], ["Ga", 0.332, 0.6651, 0.0008], ["Ga", 0.3345, 0.1623, 0.999], ["Ga", 0.4995, 0.4995, 0.0006], ["Ga", 0.6673, 0.8349, 0.0009], ["Ga", 0.501, 0.0005, 0.0012], ["Ga", 0.6698, 0.3357, 0.0001], ["Ga", 0.8328, 0.6619, 0.9992], ["Ga", 0.8313, 0.1656, 0.0013], ["N", 0.1655, 0.6668, 0.0115], ["N", 0.3336, 0.9993, 0.0138], ["N", 0.1651, 0.1633, 0.0104], ["N", 0.3328, 0.4991, 0.0137], ["N", 0.4982, 0.8314, 0.0125], ["N", 0.4984, 0.3319, 0.0116], ["N", 0.6668, 0.6664, 0.0118], ["N", 0.8333, 1.0, 0.0141], ["N", 0.666, 0.1675, 0.013], ["N", 0.8329, 0.5001, 0.0145], ["N", 0.0004, 0.835, 0.0102], ["N", 0.0003, 0.3342, 0.012], ["Ga", 0.1661, 0.6669, 0.0503], ["Ga", 0.3331, 0.9999, 0.0512], ["Ga", 0.1662, 0.1654, 0.0499], ["Ga", 0.3334, 0.5, 0.0514], ["Ga", 0.4998, 0.8332, 0.0509], ["Ga", 0.4998, 0.3328, 0.0504], ["Ga", 0.6672, 0.6666, 0.0505], ["Ga", 0.834, 0.0001, 0.0514], ["Ga", 0.6666, 0.1672, 0.051], ["Ga", 0.8333, 0.5001, 0.0514], ["Ga", 0.0001, 0.8338, 0.0497], ["Ga", 0.0, 0.334, 0.0506], ["N", 0.0, 0.5, 0.0635], ["N", 0.1667, 0.8333, 0.0635], ["N", 0.0, 0.0, 0.0635], ["N", 0.1667, 0.3333, 0.0635], ["N", 0.3333, 0.6667, 0.0635], ["N", 0.3333, 0.1667, 0.0635], ["N", 0.5, 0.5, 0.0635], ["N", 0.6667, 0.8333, 0.0635], ["N", 0.5, 0.0, 0.0635], ["N", 0.6667, 0.3333, 0.0635], ["N", 0.8333, 0.6667, 0.0635], ["N", 0.8333, 0.1667, 0.0635], ["Ga", 0.0, 0.5, 0.1019], ["Ga", 0.1667, 0.8333, 0.1019], ["Ga", 0.0, 0.0, 0.1019], ["Ga", 0.1667, 0.3333, 0.1019], ["Ga", 0.3333, 0.6667, 0.1019], ["Ga", 0.3333, 0.1667, 0.1019], ["Ga", 0.5, 0.5, 0.1019], ["Ga", 0.6667, 0.8333, 0.1019], ["Ga", 0.5, 0.0, 0.1019], ["Ga", 0.6667, 0.3333, 0.1019], ["Ga", 0.8333, 0.6667, 0.1019], ["Ga", 0.8333, 0.1667, 0.1019], ["N", 0.1667, 0.6667, 0.1145], ["N", 0.3333, 1.0, 0.1145], ["N", 0.1667, 0.1667, 0.1145], ["N", 0.3333, 0.5, 0.1145], ["N", 0.5, 0.8333, 0.1145], ["N", 0.5, 0.3333, 0.1145], ["N", 0.6667, 0.6667, 0.1145], ["N", 0.8333, 1.0, 0.1145], ["N", 0.6667, 0.1667, 0.1145], ["N", 0.8333, 0.5, 0.1145], ["N", 0.0, 0.8333, 0.1145], ["N", 1.0, 0.3333, 0.1145], ["Ga", 0.1667, 0.6667, 0.1528], ["Ga", 0.3333, 1.0, 0.1528], ["Ga", 0.1667, 0.1667, 0.1528], ["Ga", 0.3333, 0.5, 0.1528], ["Ga", 0.5, 0.8333, 0.1528], ["Ga", 0.5, 0.3333, 0.1528], ["Ga", 0.6667, 0.6667, 0.1528], ["Ga", 0.8333, 1.0, 0.1528], ["Ga", 0.6667, 0.1667, 0.1528], ["Ga", 0.8333, 0.5, 0.1528], ["Ga", 0.0, 0.8333, 0.1528], ["Ga", 1.0, 0.3333, 0.1528], ["N", 0.0, 0.5, 0.1654], ["N", 0.1667, 0.8333, 0.1654], ["N", 0.0, 0.0, 0.1654], ["N", 0.1667, 0.3333, 0.1654], ["N", 0.3333, 0.6667, 0.1654], ["N", 0.3333, 0.1667, 0.1654], ["N", 0.5, 0.5, 0.1654], ["N", 0.6667, 0.8333, 0.1654], ["N", 0.5, 0.0, 0.1654], ["N", 0.6667, 0.3333, 0.1654], ["N", 0.8333, 0.6667, 0.1654], ["N", 0.8333, 0.1667, 0.1654], ["Ga", 0.0, 0.5, 0.2038], ["Ga", 0.1667, 0.8333, 0.2038], ["Ga", 0.0, 0.0, 0.2038], ["Ga", 0.1667, 0.3333, 0.2038], ["Ga", 0.3333, 0.6667, 0.2038], ["Ga", 0.3333, 0.1667, 0.2038], ["Ga", 0.5, 0.5, 0.2038], ["Ga", 0.6667, 0.8333, 0.2038], ["Ga", 0.5, 0.0, 0.2038], ["Ga", 0.6667, 0.3333, 0.2038], ["Ga", 0.8333, 0.6667, 0.2038], ["Ga", 0.8333, 0.1667, 0.2038], ["N", 0.1667, 0.6667, 0.2163], ["N", 0.3333, 1.0, 0.2163], ["N", 0.1667, 0.1667, 0.2163], ["N", 0.3333, 0.5, 0.2163], ["N", 0.5, 0.8333, 0.2163], ["N", 0.5, 0.3333, 0.2163], ["N", 0.6667, 0.6667, 0.2163], ["N", 0.8333, 1.0, 0.2163], ["N", 0.6667, 0.1667, 0.2163], ["N", 0.8333, 0.5, 0.2163], ["N", 0.0, 0.8333, 0.2163], ["N", 1.0, 0.3333, 0.2163], ["H", 0.3333, 1.0, 0.2364], ["H", 0.1667, 0.1667, 0.2364], ["H", 0.3333, 0.5, 0.2364], ["H", 0.5, 0.8333, 0.2364], ["H", 0.6667, 0.6667, 0.2364], ["H", 0.6667, 0.1667, 0.2364], ["H", 0.8333, 0.5, 0.2364], ["H", 0.0, 0.8333, 0.2364], ["H", 1.0, 0.3333, 0.2364], ["O", 0.6723, 0.3326, 0.8411], ["P", 0.4064, 0.6036, 0.903], ["O", 0.9967, 0.9773, 0.7145], ["O", 0.115, 0.8355, 0.7282], ["O", 0.473, 0.4758, 0.5859], ["O", 0.5002, 0.5575, 0.8875], ["O", 0.1491, 0.6312, 0.8493], ["O", 0.3473, 0.1301, 0.9633], ["O", 0.6823, 0.8678, 0.9655], ["O", 0.5018, 0.6074, 0.8047], ["O", 0.6656, 0.5944, 0.7545], ["O", 0.6539, 0.4507, 0.7098], ["Pr", 0.9104, 0.5117, 0.826], ["P", 0.8279, 0.4938, 0.9524], ["O", 0.8239, 0.6246, 0.9643], ["O", 0.389, 0.6674, 0.8406], ["O", 0.3741, 0.9995, 0.9239], ["O", 0.8243, 0.4895, 0.9238], ["P", 0.5945, 0.3137, 0.7845], ["P", 0.4569, 0.3687, 0.6514], ["O", 0.1933, 0.1375, 0.6845], ["P", 0.8246, 0.6616, 0.7663], ["O", 0.7363, 0.3527, 0.7926], ["Pr", 0.826, 0.6526, 0.6629], ["O", 0.9446, 0.0027, 0.9619], ["O", 0.837, 0.5422, 0.7497], ["P", 0.4893, 0.4232, 0.8728], ["P", 0.3339, 0.0332, 0.7874], ["P", 0.9969, 0.8204, 0.5972], ["O", 0.2082, 0.3397, 0.5873], ["O", 0.7494, 0.8198, 0.6631], ["O", 0.8335, 0.514, 0.6259], ["P", 0.2834, 0.2855, 0.6986], ["O", 0.9903, 0.3688, 0.6557], ["O", 0.3151, 0.818, 0.6254], ["O", 0.835, 0.6475, 0.7949], ["O", 0.4596, 0.2389, 0.6532], ["O", 0.3303, 0.6295, 0.9641], ["O", 0.7706, 0.0991, 0.587], ["P", 0.3437, 0.3446, 0.5969], ["O", 0.1313, 0.6802, 0.7938], ["O", 0.5273, 0.395, 0.7982], ["O", 0.1778, 0.5419, 0.6889], ["O", 0.8905, 0.1049, 0.7857], ["P", 0.8378, 0.5042, 0.5974], ["O", 0.2378, 0.0844, 0.7848], ["O", 0.8119, 0.09, 0.8338], ["O", 0.3861, 0.7176, 0.5868], ["O", 0.1659, 0.3206, 0.7054], ["O", 0.9609, 0.3266, 0.8157], ["P", 0.4465, 0.4475, 0.8166], ["P", 0.2847, 0.691, 0.8629], ["O", 0.1985, 0.3638, 0.9641], ["P", 0.7116, 0.3527, 0.8702], ["O", 0.6244, 0.4292, 0.8821], ["O", 0.5714, 0.9142, 0.616], ["P", 0.4726, 0.7223, 0.8156], ["P", 0.0431, 0.0084, 0.6842], ["O", 0.2185, 0.8677, 0.9633], ["O", 0.1265, 0.8235, 0.5857], ["O", 0.3151, 0.9275, 0.8119], ["O", 0.484, 0.0001, 0.9651], ["P", 0.4118, 0.847, 0.604], ["O", 0.9761, 0.3751, 0.7075], ["P", 0.7307, 0.9246, 0.8435], ["P", 0.1379, 0.4445, 0.714], ["O", 0.7, 0.3987, 0.5842], ["P", 0.2728, 0.7978, 0.7919], ["P", 0.9815, 0.828, 0.7238], ["O", 0.8646, 0.6627, 0.5844], ["P", 0.8081, 0.0025, 0.9536], ["O", 0.5834, 0.5103, 0.6493], ["O", 0.6536, 0.9267, 0.8669], ["O", 0.9789, 0.9358, 0.5842], ["O", 0.8185, 0.9967, 0.6269], ["O", 0.464, 0.4979, 0.9641], ["O", 0.3634, 0.3839, 0.675], ["O", 0.2841, 0.5792, 0.8834], ["O", 0.3475, 0.3546, 0.6269], ["O", 0.4948, 0.15, 0.7884], ["O", 0.0406, 0.8858, 0.6727], ["P", 0.3306, 0.4967, 0.956], ["O", 0.7018, 0.8456, 0.5861], ["O", 0.5311, 0.4901, 0.8429], ["O", 0.4891, 0.7467, 0.9126], ["O", 0.8561, 0.7173, 0.7099], ["O", 0.3543, 0.2976, 0.874], ["O", 0.3888, 0.7515, 0.794], ["O", 0.3656, 0.8347, 0.8727], ["O", 0.4367, 0.9658, 0.5842], ["O", 0.8652, 0.4651, 0.8702], ["O", 0.8151, 0.1351, 0.9659], ["P", 0.8939, 0.1767, 0.8095], ["O", 0.3422, 0.2113, 0.5869], ["O", 0.9139, 0.8094, 0.7555], ["O", 0.6073, 0.8615, 0.8186], ["O", 0.5847, 0.337, 0.7546], ["O", 0.8152, 0.859, 0.8402], ["O", 0.322, 0.9078, 0.7682], ["O", 0.9637, 0.5002, 0.9645], ["O", 0.9704, 0.804, 0.6254], ["O", 0.6643, 0.2212, 0.8857], ["O", 0.3266, 0.49, 0.9242], ["P", 0.7176, 0.9656, 0.6037], ["O", 0.7093, 0.0322, 0.669], ["Pr", 0.5751, 0.9992, 0.9064], ["P", 0.7886, 0.9691, 0.6597], ["P", 0.6807, 0.4775, 0.7374], ["O", 0.7784, 0.0057, 0.9248], ["O", 0.6986, 0.3602, 0.965], ["O", 0.9611, 0.4948, 0.5858], ["O", 0.2965, 0.3628, 0.8168], ["P", 0.3522, 0.9996, 0.9531], ["O", 0.9554, 0.5564, 0.6798], ["P", 0.0111, 0.4586, 0.6781], ["O", 0.9528, 0.0617, 0.6702], ["O", 0.1933, 0.5014, 0.7398], ["O", 0.3636, 0.284, 0.721]]}, "definitions": "The barrier for holes is the channel's valence edge less the insulator's, and that for electrons is the insulator's conduction edge less the channel's. By our own rule, the glass's valence edge passes over one filled level for every 20 anions, which in oxides usually puts it 0.2 to 0.7 eV under the highest, and with nitrogen can put it further. Its conduction edge passes over up to as many empty levels that are spread over fewer than ten atoms.", "run_times": ["r²SCAN and HSE06 on the channel's crystal in our DFT code (4 atoms): 11 s on 16 vCPUs (Intel Xeon).", "melt, quench and vibrations of the glass with PET-MAD, 6 runs (109 atoms): 1,444 to 2,428 s each on 4 vCPUs (AMD EPYC, Intel Xeon).", "r²SCAN relaxation of the glass in our DFT code, 6 runs (109 atoms): 624 to 839 s each on 16 vCPUs (Intel Xeon).", "levels of the glass in our DFT code, once with HSE06 and twice with dielectric-dependent PBE0, 6 runs (109 atoms): 352 to 709 s each on 16 vCPUs (Intel Xeon).", "melt and quench of the insulator on the channel with PET-MAD, 10 runs (286 atoms): 937 to 1,211 s each on 16 vCPUs (AMD EPYC, Intel Xeon).", "r²SCAN relaxation of the stack in our DFT code, 10 runs (376 atoms): 706 to 2,270 s each on 16 vCPUs (Intel Xeon)."]}